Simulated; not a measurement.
{"formula": "Cr2GaC", "space_group": "P6_3/mmc", "property": "the elastic constants, and the bulk, shear and Young's moduli", "method": {"name": "small strains, starting from the crystal as relaxed in SCAN", "program": "VASP 6.6.1", "run_in": "SCAN", "as_run": ["VASP strained the relaxed crystal, in SCAN."], "in_general": "The cell is strained slightly along each independent direction, its atoms are relaxed, and the elastic constants are read from the stresses, in the ground state's own method and magnetic order. The moduli are Hill's means for a dense polycrystal at 0 K. They say how a perfect crystal gives at first, and nothing of when it yields or breaks. Our DFT code, VASP or ABINIT gives the forces and stresses, and our own scripts fit the constants to them. Outside our DFT code they also relax the atoms, and they correct VASP's stress for its cutoff."}, "notes": ["VASP strained the relaxed crystal, in SCAN."], "structure": {"cell": {"a": 2.954, "c": 12.427}, "sites": [["Cr", "4f", "1/3", "2/3", 0.5837], ["Ga", "2c", "1/3", "2/3", 0.25], ["C", "2a", 0, 0, 0]], "relaxed_in": "SCAN", "starting_structure": "a calculated one from the Materials Project"}, "values": {"bulk_modulus_in_GPa": null, "shear_modulus_in_GPa": null, "Young's_modulus_in_GPa": null}, "notes_on_the_results": {"notes": ["Stiffness: no result. A strained cell's calculation didn't finish."]}, "run_times": {"this_calculation": ["The learned potential PET-OMat, finite-difference Hessian to precondition DFT's relaxation, 3 runs (8 atoms): 13 to 14 s each on 4 vCPUs (Intel Xeon), summing to 41 s.", "VASP, SCAN relaxation in a fixed cell for the elastic constants, 2 runs (8 atoms, 3,174 k-points, spin-polarised): 33 min (2 steps) and 40 min (3 steps) on 32 vCPUs.", "VASP, SCAN relaxation in a fixed cell for the elastic constants, unfinished (8 atoms, 3,174 k-points, spin-polarised): 5.0 h on 32 vCPUs (Intel Xeon).", "Together these used 199 vCPU-hours."]}}